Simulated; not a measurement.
{"formula": "Rb3Na2CuF9", "space_group": "P-3m1", "property": "magnetic ground state among collinear orders", "method": {"name": "r²SCAN", "program": "dft", "known_error": "On oxides and halides that come out as metals without a U in our tests, it told rightly whether a magnet has a net moment or is an antiferromagnet in 25 of 44, and gave moments to 32 of 38 that have no magnetic order. Its competing phases and elements may have used any of our builds. Put on one zero, their energies agreed within 0.13 meV per atom in nine of ten, but about one magnetic run in fifty ended in another state."}, "notes": ["The moments are spins alone, and a site's is that within a sphere whose radius is about 0.4 of its atom's shortest bond.", "A label such as F1 counts that element's sites, in the structure's order.", "The polarisation is averaged over about 0.1 eV.", "Without a U, r²SCAN can turn an insulating oxide or halide with moments into a metal.", "r²SCAN can give a metal moments that are too large, or that the real one lacks, and can choose the wrong order."], "caution": "Some of these results are doubtful; see the notes after them.", "structure": {"cell": {"a": 5.916, "c": 7.499}, "sites": [["Rb", "1a", 0, 0, 0], ["Rb", "2d", "1/3", "2/3", 0.3227], ["Na", "2d", "1/3", "2/3", 0.8106], ["Cu", "1b", 0, 0, 0.5], ["F", "3e", 0.5, 0, 0], ["F", "6i", 0.1503, 0.8497, 0.6442]], "relaxed_in": "r²SCAN", "starting_structure": "a calculated one from the Alexandria database"}, "values": {"magnetic_order": "ferromagnetic", "kind_of_order_is_decided_in_this_method": true, "net_moment_μB_per_formula_unit": 2.64, "magnetisation_T": 0.14, "site_moments_μB": {"Cu": 1.13, "F1": 0.27, "F2": 0.11}, "list_of_orders": [{"order": "parallel spins", "energy_meV_per_magnetic_atom": 0}, {"order": "spins opposed in 1/3 of the Cu–Cu pairs at 5.92 Å and none at 7.50 Å", "energy_meV_per_magnetic_atom": 57}, {"order": "spins opposed in 2/3 of the Cu–Cu pairs at 5.92 Å and all at 7.50 Å", "energy_meV_per_magnetic_atom": 69}, {"order": "spins opposed in 2/3 of the Cu–Cu pairs at 5.92 Å and none at 7.50 Å", "energy_meV_per_magnetic_atom": 124}]}, "ground_state": {"method": "r²SCAN", "program": "dft", "energy_above_hull_meV_per_atom": 34}, "notes_on_the_results": {"notes": ["By their coarse meshes of k-points, the list's energies can be several meV off.", "This is the lowest state found from eight collinear starts. The list's distances and energies, per Cu, are from rougher runs with fewer k-points, on the structure relaxed from parallel spins. With the two compared states relaxed and with the full k-points, the best other state (spins opposed in 2/3 of the pairs at 5.92 Å and all at 7.50 Å) lies 54 meV per Cu higher. The list leaves out further states, from +148 up.", "The ground state's Fermi level lies less than 0.1 eV below a gap of about 1.9 eV, with 1 hole between them for every 15 atoms. The majority spin has a gap of 7.62 eV, with the Fermi level within 0.05 eV of its lower edge."]}}